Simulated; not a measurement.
{"formula": "Hf4Mn3Co", "space_group": "P2/m", "property": "relaxed structure and formation energy", "method": {"name": "r²SCAN", "program": "dft", "known_error": "On magnetic metals in our tests, it missed measured formation enthalpies by 0.08 eV per atom and volumes by 2% on average. Its competing phases and elements may have used any of our builds. Put on one zero, their energies agreed within 0.13 meV per atom in nine of ten, but about one magnetic run in fifty ended in another state."}, "notes": ["A learned potential took the relaxation's first steps, and DFT finished it. No distortion of lower symmetry was looked for, except any that an order of spins or orbitals brings, so the crystal may be unstable against one.", "The values with spin–orbit coupling rest on a further run, with no atom moved and the spins started along c. All the others leave it out.", "The hull is built from a list of measured and predicted phases of these elements, in the same method. Most of those were relaxed by a learned potential and then loosely by DFT, which in a few left the potential's cell as it was.", "In our tests the cohesive energies of 22 transition metals missed by 0.4 eV per atom on average, and a compound carries its elements' errors in proportion.", "The states at the Fermi level are averaged over about 0.1 eV.", "A label such as Hf1 counts that element's sites, in the structure's order.", "The formation energy is relative to hcp Hf, antiferromagnetic δ-Mn (lower in r²SCAN than its usual form) and ferromagnetic fcc Co (lower in r²SCAN than its usual form).", "Our list of phases has no other structure of this formula, so none was compared.", "r²SCAN puts the magnetic metals Cr, Fe and Co too low in energy beside many of their compounds, so one that has been made can seem unstable, most of all where that element is among its competing phases. In our tests, the formation energies of CoSb, Co₂P, Zr₂Co, HfCo₂, FeGe, FeSi and Cr₃Si lay about 0.1 to 0.2 eV per atom above measured ones, but those of Pt's alloys with Cr or Fe (CrPt₃, FePt, FePt₃ and Fe₃Pt) lay about as far below.", "r²SCAN can give a metal moments that are too large, or that the real one lacks, and can choose the wrong order.", "r²SCAN's large moments on Mn made several metals' volumes over 5% too large in our tests."], "caution": "Some of these results are doubtful; see the notes after them.", "values": {"formation_energy_eV_per_atom": -0.1, "energy_above_hull_meV_per_atom": 111, "cohesive_energy_eV_per_atom": 5.08, "band_gap_eV": 0.0, "states_at_fermi_level_per_eV_per_atom": 0.73, "unenhanced_sommerfeld_coefficient_mJ_per_K2_per_mol_of_atoms": 1.73, "density_g_per_cm3": 11.25, "volume_Å3_per_atom": 17.3, "magnetic_order": "antiferromagnetic", "kind_of_order_is_decided_in_this_method": false, "net_moment_μB_per_formula_unit": 0.0, "formation_energy_with_spin_orbit_eV_per_atom": -0.108, "band_gap_with_spin_orbit_eV": 0.0, "states_at_fermi_level_with_spin_orbit_per_eV_per_atom": 0.73, "dimensions_of_bonding": 3, "is_polar": false, "nearest_neighbours_Å": {"Hf–Co": 2.72, "Hf–Mn": 2.74}, "neighbours": {"Hf1": "8 Mn (4 at 2.79 and 4 at 2.84 Å) and 4 Hf (2 at 3.11 and 2 at 3.12 Å) [cuboctahedron]", "Hf2": "4 Co at 2.84 Å, 4 Mn at 2.89 Å and 6 Hf (2 at 3.12, 2 at 3.22 and 2 at 3.29 Å)", "Hf3": "2 Co at 2.72 Å, 6 Mn (2 at 2.74, 2 at 2.94 and 2 at 2.95 Å) and 5 Hf at 3.11 to 3.29 Å", "Mn1": "8 Hf (4 at 2.84 and 4 at 2.94 Å) and 4 Mn (2 at 2.87 and 2 at 3.12 Å) [cuboctahedron]", "Mn2": "8 Hf at 2.74 to 2.95 Å and 3 Mn (1 at 2.87 and 2 at 3.12 Å)", "Co": "8 Hf (4 at 2.72 and 4 at 2.84 Å) and 2 Co at 3.12 Å"}, "shortest_distances_of_other_pairs_Å": {"Mn–Co": 3.35}, "lowest_mixture_of_other_formulas": [{"formula": "HfMn2", "space_group": "P6_3/mmc", "share_of_atoms": 0.562, "formation_energy_eV_per_atom": -0.192, "structure_is_from": "the Materials Project"}, {"formula": "HfCo", "space_group": "Pm-3m", "share_of_atoms": 0.25, "formation_energy_eV_per_atom": -0.412, "structure_is_from": "the Materials Project"}, {"formula": "Hf", "share_of_atoms": 0.188}], "energy_above_that_mixture_meV_per_atom": 111}, "structure": {"cell": {"a": 4.752, "b": 3.116, "c": 9.403, "beta": 96.22}, "sites": [["Hf", "1a", 0, 0, 0], ["Hf", "1c", 0, 0, 0.5], ["Hf", "2m", 0.4595, 0, 0.2617], ["Mn", "1e", 0.5, 0.5, 0], ["Mn", "2n", 0.0715, 0.5, 0.7599], ["Co", "1h", 0.5, 0.5, 0.5]], "relaxed_in": "r²SCAN", "before_relaxation": {"source": "a calculated one from the Alexandria database", "space_group": "Pmmm", "cell": {"a": 3.172, "b": 4.466, "c": 8.876}, "sites": [["Hf", "1a", 0, 0, 0], ["Hf", "1c", 0, 0, 0.5], ["Hf", "2r", 0, 0.5, 0.2495], ["Mn", "1f", 0.5, 0.5, 0], ["Mn", "2s", 0.5, 0, 0.2516], ["Co", "1h", 0.5, 0.5, 0.5]]}}, "notes_on_the_results": {"notes": ["The crystal's relaxation began in space group Pmmm with 8 atoms in the primitive cell, and didn't keep that symmetry.", "The magnetic order is undecided, since the lowest states are too close to rank with confidence.", "Against the structure on which the magnetic orders were first compared, the lowest one's relaxation strains the crystal by up to 7.7% and shifts atoms by up to 0.33 Å."]}, "run_times": {"relaxation_and_ground_state": ["The learned potential PET-OMat, first guess at the structure, which DFT may not use (8 atoms): 9 s on 4 vCPUs (Intel Xeon).", "r²SCAN single point, 10 runs (8 atoms, spin-polarised): from 19 s (72 k-points) to 86 s (324 k-points, light settings) on 4 vCPUs (AMD EPYC), summing to 5.7 min.", "r²SCAN single point, 14 runs (spin-polarised): from 19 s (16 atoms, 162 k-points, light settings) to 68 s (32 atoms, 108 k-points, light settings) on 16 vCPUs (AMD EPYC), summing to 9.1 min.", "r²SCAN relaxation, 5 runs (spin-polarised): from 33 s (16 atoms, 144 k-points, 2 steps) to 3.3 min (32 atoms, 72 k-points, 10 steps) on 16 vCPUs (AMD EPYC), summing to 7.5 min.", "r²SCAN single point (8 atoms, 324 k-points, spin-polarised, light settings): 97 s on 4 vCPUs (AMD EPYC).", "r²SCAN single point, 6 runs (16 atoms, spin-polarised, light settings): from 42 s (180 k-points) to 10 min (189 k-points) on 16 vCPUs (AMD EPYC), summing to 34 min.", "r²SCAN single point with band energies (16 atoms, 320 k-points, bands at 239 k-points, spin-polarised): 2.3 min on 16 vCPUs (AMD EPYC).", "r²SCAN single point with density of states (16 atoms, 81 k-points, 648-point k-mesh for the density of states, spin-polarised): 44 s on 16 vCPUs (AMD EPYC).", "r²SCAN+SOC single point with density of states (16 atoms, 81 k-points, 648-point k-mesh for the density of states): 3.7 min on 16 vCPUs (AMD EPYC).", "Together these used 16 vCPU-hours."]}}